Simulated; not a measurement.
{"material": "amorphous Si₇₀H₁₆N₁₄ at 2.475 g/cm³", "family": "covalent amorphous films", "design": {"base": "Si", "second": "N", "second_percent": 14, "third": "H", "third_percent": 16, "fourth": null, "fourth_percent": 0, "packing": 104}, "nominal_atomic_percent": {"H": 16.0, "N": 14.0, "Si": 70.0}, "method": "One cell of this glass, which learned potentials quenched from the melt and DFT then relaxed. One cell's values scatter about the glass's. Springs hindered gas molecules from forming while it was hot, and where there is Si they also hinder any O from bonding to C or H. The density is an input. So fast a quench leaves far more dangling bonds than a real film has, and the composition may really crystallise or unmix. VASP then calculated the cells in r²SCAN+rVV10 at one k-point, without spin. A cell counts as relaxed if no force is over 0.15 eV/Å. A learned potential proposes how the ions follow a strain or a field, and directions in which it slides are pinned. That can leave one cell's modulus a fifth too high. The moduli are Voigt's averages, an upper bound. Neighbours are counted within 0.4 Å of the sum of their covalent radii but not across four-membered rings, and their means are over the atoms other than hydrogen. The mean bond length averages each kind of bond's median, and leaves out bonds to hydrogen. The formation energy is from the elements' crystals and molecules, whose runs had their own cutoff and k-meshes, with no correction. The electrons' responses are plain r²SCAN's. The spectrum is of independent electrons on a finer mesh, with the empty bands raised by HSE06's shift. The index is at 633 nm, from ε∞ in a finite field, with that spectrum's dispersion. A defect's absorption can pull a cell's index below √ε∞.", "check_against_measurements": {"summary": "Against measurements on deposited films, at their measured densities, this method's mean error, and its root-mean-square error in a change, were: Young's modulus 15% high and 31% (9 cases, and 4 with no value); index 31% high and 76% (10 cases, and 7 with no value); dielectric constant κ 4% low and 23% (13 cases, and 1 with no value). Over amorphous materials of all sorts, they were 1% high and 2% for 50 bond lengths, and 1% high and 13% for 53 coordination numbers. The index did no better than predicting no change. No formation energy or thermal conductivity was compared.", "properties": {"Young's modulus": {"bar": "missed, with an error in a change of 31%, against a bar of 22% and 143% for predicting no change", "least_change_taken_as_resolved": "37%"}, "dielectric constant κ": {"bar": "missed, with an error in a change of 23%, against a bar of 15% and 40% for predicting no change", "least_change_taken_as_resolved": "27%"}, "mean bond length": {"bar": "missed, with an error in a change of 2.7% among films, against a bar of 2% and 22% for predicting no change", "least_change_taken_as_resolved": "4%"}, "mean coordination number": {"bar": "missed, with an error in a change of 13% (15% among films), against a bar of 10% and 69% for predicting no change", "least_change_taken_as_resolved": "17%"}}, "failed": {"refractive index": "an error in a change of 76%, against a bar of 3.5% and 18% for predicting no change"}}, "atoms_in_the_cell": {"H": 18, "N": 16, "Si": 79}, "density_g_per_cm3": 2.475, "youngs_modulus_gpa": 120.943, "mean_coordination": 3.874, "mean_bond_length_angstrom": 2.169, "formation_energy_ev_per_atom": -0.034, "pressure_gpa": 4.853, "bulk_modulus_gpa": 88.559, "shear_modulus_gpa": 47.526, "hse06_gap_between_levels_at_gamma_ev": 0.53, "failures": ["It gave no response to a field. Its ε∞ was very uneven or far too large, as a level in the gap can make it, and is left out."], "structure_from_the_learned_potential": {"cubic_cell_side_angstrom": 11.819, "positions_angstrom": {"H": [[9.923, 0.227, 0.834], [3.861, 8.321, 0.62], [1.405, 0.115, 2.672], [0.345, 9.36, 0.137], [0.117, 0.422, 5.721], [8.06, 8.209, 1.224], [10.544, 2.736, 3.941], [9.616, 2.999, 1.748], [4.037, 10.8, 4.205], [2.281, 9.672, 11.291], [11.363, 1.168, 10.961], [2.746, 0.037, 0.615], [0.606, 11.485, 11.583], [6.912, 6.525, 9.224], [5.415, 5.116, 8.161], [6.62, 1.474, 1.543], [2.982, 6.718, 11.509], [3.428, 5.589, 9.529]], "N": [[4.851, 2.78, 4.639], [6.52, 11.482, 3.858], [4.012, 3.368, 9.543], [5.53, 2.687, 7.316], [5.344, 0.024, 11.76], [9.152, 10.554, 3.546], [8.528, 1.31, 2.903], [5.786, 7.256, 1.976], [2.126, 1.434, 10.325], [4.373, 0.925, 2.494], [10.295, 8.069, 3.959], [5.202, 10.055, 1.951], [5.457, 5.874, 11.28], [7.721, 10.922, 1.259], [4.79, 2.777, 0.337], [3.143, 4.287, 7.14]], "Si": [[6.185, 10.467, 0.566], [2.79, 9.896, 9.916], [11.43, 8.44, 5.259], [8.743, 8.925, 3.979], [8.5, 1.987, 11.116], [3.969, 3.956, 1.419], [1.082, 1.552, 5.921], [9.259, 10.75, 0.376], [1.914, 4.081, 0.342], [11.148, 7.658, 2.517], [6.86, 10.937, 9.103], [4.585, 8.855, 7.027], [8.478, 1.105, 6.527], [8.6, 5.681, 2.875], [10.098, 0.727, 8.266], [6.976, 5.694, 10.454], [5.277, 0.484, 10.059], [7.935, 11.506, 2.865], [3.069, 0.337, 9.314], [10.909, 3.531, 1.067], [10.31, 10.099, 6.411], [3.862, 2.425, 3.273], [9.235, 5.329, 5.03], [8.785, 11.787, 10.032], [0.928, 2.352, 1.636], [1.494, 6.804, 8.042], [6.57, 0.12, 5.543], [10.391, 8.61, 9.473], [6.505, 10.134, 6.948], [1.479, 9.258, 8.168], [11.401, 4.876, 5.447], [11.268, 9.625, 1.293], [8.095, 2.301, 1.558], [1.583, 0.738, 0.024], [8.761, 8.561, 11.098], [0.146, 6.843, 10.042], [0.491, 10.825, 3.057], [6.196, 3.851, 4.326], [10.725, 2.504, 10.824], [4.553, 3.922, 8.013], [1.44, 6.652, 2.639], [7.995, 6.651, 6.483], [2.736, 10.192, 6.473], [7.249, 2.805, 7.638], [10.389, 5.774, 1.32], [7.356, 3.507, 9.835], [0.862, 6.135, 0.387], [11.335, 10.476, 8.427], [4.545, 8.475, 1.918], [8.104, 3.419, 5.575], [4.967, 11.244, 3.168], [7.012, 4.23, 2.164], [4.354, 7.156, 5.432], [4.926, 1.721, 6.032], [9.007, 6.26, 11.37], [4.578, 8.496, 9.398], [1.699, 4.354, 8.186], [0.042, 3.301, 7.03], [10.262, 3.099, 8.66], [1.519, 4.899, 4.222], [1.615, 9.446, 4.555], [5.501, 5.716, 1.199], [2.974, 0.646, 6.936], [3.096, 7.974, 3.613], [1.679, 2.57, 3.854], [4.051, 6.528, 10.477], [9.527, 1.696, 4.264], [2.374, 3.146, 10.073], [9.591, 6.888, 8.112], [8.297, 8.935, 6.214], [2.772, 5.66, 6.138], [6.321, 6.097, 5.009], [6.553, 9.125, 10.508], [5.167, 1.289, 1.04], [10.199, 5.3, 9.614], [5.291, 2.74, 10.473], [11.439, 6.733, 6.754], [10.447, 11.358, 4.426], [7.437, 7.619, 2.512]]}}, "structure_relaxed_by_dft": {"cubic_cell_side_angstrom": 11.819, "positions_angstrom": {"H": [[9.874, 0.225, 0.874], [3.797, 8.319, 0.598], [1.394, 0.112, 2.67], [0.526, 9.321, 0.248], [0.172, 0.307, 5.695], [8.023, 8.165, 1.183], [10.517, 2.745, 3.916], [9.578, 3.072, 1.81], [3.976, 10.824, 4.19], [2.274, 9.7, 11.277], [11.388, 1.202, 11.003], [2.702, 0.029, 0.714], [0.562, 11.498, 11.593], [6.932, 6.51, 9.213], [5.429, 5.137, 8.151], [6.638, 1.451, 1.468], [3.029, 6.699, 11.507], [3.446, 5.616, 9.493]], "N": [[4.855, 2.747, 4.626], [6.489, 11.456, 3.846], [4.021, 3.366, 9.532], [5.537, 2.709, 7.301], [5.319, 0.008, 11.731], [9.123, 10.571, 3.525], [8.489, 1.328, 2.894], [5.736, 7.247, 1.977], [2.167, 1.416, 10.368], [4.397, 0.931, 2.462], [10.283, 8.109, 3.953], [5.172, 10.044, 1.926], [5.487, 5.869, 11.277], [7.692, 10.928, 1.239], [4.814, 2.782, 0.313], [3.145, 4.284, 7.133]], "Si": [[6.174, 10.456, 0.538], [2.778, 9.909, 9.893], [11.413, 8.461, 5.285], [8.717, 8.945, 3.967], [8.573, 1.987, 11.093], [3.955, 3.939, 1.384], [1.047, 1.515, 5.901], [9.268, 10.715, 0.373], [1.884, 4.062, 0.317], [11.172, 7.661, 2.547], [6.906, 10.953, 9.124], [4.598, 8.861, 7.038], [8.446, 1.027, 6.578], [8.504, 5.724, 2.953], [10.123, 0.759, 8.238], [7.013, 5.675, 10.447], [5.28, 0.475, 10.028], [7.902, 11.513, 2.839], [3.081, 0.334, 9.305], [10.871, 3.556, 1.087], [10.281, 10.14, 6.411], [3.87, 2.416, 3.252], [9.25, 5.374, 5.062], [8.855, 11.767, 10.026], [0.887, 2.362, 1.648], [1.475, 6.75, 8.077], [6.547, 0.113, 5.527], [10.426, 8.65, 9.474], [6.512, 10.158, 6.97], [1.478, 9.248, 8.133], [11.413, 4.879, 5.447], [11.3, 9.609, 1.271], [8.088, 2.309, 1.527], [1.575, 0.726, 0.047], [8.776, 8.593, 11.078], [0.163, 6.846, 10.066], [0.48, 10.824, 3.061], [6.225, 3.798, 4.384], [10.806, 2.557, 10.822], [4.559, 3.939, 8.007], [1.443, 6.643, 2.683], [8.021, 6.67, 6.534], [2.753, 10.207, 6.482], [7.257, 2.731, 7.643], [10.391, 5.803, 1.328], [7.388, 3.496, 9.816], [0.853, 6.126, 0.407], [11.384, 10.504, 8.412], [4.493, 8.478, 1.891], [8.161, 3.416, 5.615], [4.934, 11.232, 3.147], [6.987, 4.204, 2.202], [4.383, 7.19, 5.409], [4.908, 1.716, 6.048], [9.012, 6.277, 11.382], [4.581, 8.504, 9.407], [1.671, 4.291, 8.168], [0.004, 3.26, 7.006], [10.267, 3.129, 8.675], [1.541, 4.887, 4.246], [1.601, 9.466, 4.583], [5.499, 5.697, 1.196], [2.96, 0.663, 6.94], [3.085, 8.002, 3.621], [1.676, 2.553, 3.849], [4.078, 6.521, 10.46], [9.477, 1.733, 4.271], [2.379, 3.123, 10.061], [9.62, 6.893, 8.141], [8.282, 8.956, 6.2], [2.792, 5.675, 6.159], [6.349, 6.075, 5.002], [6.556, 9.105, 10.501], [5.174, 1.284, 0.998], [10.231, 5.315, 9.643], [5.314, 2.726, 10.447], [11.434, 6.742, 6.756], [10.415, 11.369, 4.411], [7.396, 7.659, 2.47]]}}, "run_times": ["melt and quenches on learned NEPs in LAMMPS, and an anneal on PET-MAD-S 1.6, 6 runs (113 to 114 atoms): 5,724 to 7,188 s each on 4 vCPUs (AMD EPYC).", "r²SCAN+rVV10 relaxation in VASP, 6 runs (113 to 114 atoms): 488 to 1,076 s each on 16 vCPUs (AMD EPYC, Intel Xeon).", "r²SCAN response to a field in VASP, with no result, 2 runs: 124 to 162 s each on 16 vCPUs (AMD EPYC).", "r²SCAN+rVV10 elastic constants in VASP, 6 runs (113 to 114 atoms): 1,328 to 3,976 s each on 16 vCPUs (AMD EPYC).", "HSE06 levels in VASP, 4 runs (113 to 114 atoms): 105 to 191 s each on 16 vCPUs (AMD EPYC).", "r²SCAN optical spectrum in VASP, 4 runs (113 to 114 atoms): 715 to 962 s each on 16 vCPUs (AMD EPYC).", "r²SCAN response to a field in VASP, 2 runs (113 to 114 atoms): 2,896 to 3,260 s each on 16 vCPUs (AMD EPYC).", "r²SCAN+rVV10 force constants in VASP, 2 runs (113 to 114 atoms): 621 to 831 s each on 16 vCPUs (AMD EPYC, Intel Xeon)."]}